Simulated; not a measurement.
{"formula": "CuAuF5", "space_group": "C2/c", "property": "altermagnetism and spin splitting", "method": {"name": "r²SCAN+U+rVV10 (U = 3 eV on Cu)", "program": "dft", "known_error": "Its classing of a given order agreed with a second analysis for all 137 antiferromagnets in our tests, and r²SCAN overstated the largest splitting by 40% in the one metal that we set against photoemission (Yang et al., arXiv:2405.12575)."}, "notes": ["These values belong to the calculated collinear order, which may well not be the real one, and another order would have others.", "The remaining notes are on the crystal's structure and ground state.", "In our tests on five chlorides and bromides, the gap in r²SCAN with a U was up to 1.5 eV too narrow. We have tested no fluoride, whose gap may be several eV too narrow.", "With spin–orbit coupling a gap in r²SCAN+U+rVV10 is usually too narrow, so it needn't be nearer the real one than the gap without.", "r²SCAN+U+rVV10 can choose the wrong magnetic order, or give one to a crystal that really has none.", "Where Cu is beyond divalent, the gap and the moments can be false: r²SCAN with a U gave both to LaCuO₃, whose films are paramagnetic metals (Wang et al., arXiv:2504.07369, 2025)."], "caution": "Some of these results are doubtful; see the notes after them.", "values": {"is_altermagnet": true, "largest_spin_moment_within_a_sphere_μB": 0.79, "wave_type": "d", "mean_splitting_in_the_top_1_eV_of_filled_states_eV": 0.037, "mean_splitting_in_the_bottom_1_eV_of_empty_states_eV": 0.035, "largest_splitting_in_those_filled_states_eV": 0.203, "is_clearly_below_other_sorts_of_order": false, "best_other_order_less_best_altermagnet_meV_per_magnetic_atom": -0.2}, "structure": {"cell": {"a": 6.682, "b": 7.925, "c": 6.889, "beta": 93.05}, "sites": [["Cu", "4a", 0, 0, 0], ["Au", "4e", 0, 0.3796, 0.25], ["F", "4e", 0, 0.8995, 0.25], ["F", "8f", 0.1287, 0.1936, 0.3918], ["F", "8f", 0.1523, 0.4491, 0.8938]], "relaxed_in": "r²SCAN+U+rVV10 (U = 3 eV on Cu)", "starting_structure": "a calculated one from the Alexandria database"}, "ground_state": {"method": "r²SCAN+U+rVV10", "program": "dft", "energy_above_hull_meV_per_atom": 64, "magnetic_order": "antiferromagnetic"}, "notes_on_the_results": {"notes": ["In the calculated order, spins are opposed in all of the Cu–Cu pairs at 3.44 Å. The real crystal's pattern can be another.", "It is an altermagnet, of d-wave type. No translation or inversion takes one spin's atoms to the other's, but a twofold rotation does. So the two spins' bands are split, with a sign that changes across two surfaces through Γ. Of the orders that were searched, the best that isn't an altermagnet lies within 0.5 meV per Cu of it, which is too close to rank. That compares the best order of each sort on the structure and k-points of the search's rougher runs, and so leaves out what each gains by relaxing. An order that alternates from cell to cell is no altermagnet. For each of the 5 distinct ways to double the cell, the one that is most like this order was also run, with no atom moved from this order's own relaxed structure. The lowest of those, which alternates across the (010) planes, lies within 0.5 meV per Cu of it, which is too close to rank. The energy that is given for the best other order counts the lowest of the doubled cells too.", "The splittings leave out spin–orbit coupling, and are between each band and the same band of the other spin at its k-point. A mean splitting is over a mesh of 1,009 k-points that is skewed to keep off the planes where symmetry allows no splitting. The largest splitting found in the top 1 eV of the filled states is 0.20 eV, between −1.11 and −0.91 eV from the valence top, at a point near k = (0.37, 0.5, 0.42). Bands are paired in order of energy, which understates a splitting where they cross. Here k is in the reciprocal axes of the conventional cell.", "The remaining notes are on the crystal's structure and ground state.", "Another structure of this formula, a measured one (COD 1510115) in space group P-1, lies 57 meV per atom below the crystal."]}, "run_times": {"this_property": ["r²SCAN+U+rVV10 single point with band energies, 2 runs (14 atoms, 216 k-points, bands at 252 k-points, spin-polarised): 31 to 33 s each on 16 vCPUs (AMD EPYC).", "r²SCAN+U+rVV10 single point, 6 runs (spin-polarised): from 21 s (14 atoms, 144 k-points) to 50 s (28 atoms, 72 k-points) on 16 vCPUs (AMD EPYC), summing to 3.5 min.", "Together these used 72 vCPU-minutes."]}}